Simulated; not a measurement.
{"formula": "Ca2AgAu6", "space_group": "P-3m1", "property": "orbital make-up of the electronic states", "method": {"name": "r²SCAN, with Löwdin's projections of the states", "program": "our DFT code", "known_error": "In our tests on 61 crystals, our DFT code and VASP agreed within 0.05 eV on a centre and 1 point on a share nine times in ten, but another choice of orbitals often changes a share by 10 to 60% of itself, and typically moves a centre by 0.1 eV, or by 0.3 for an early metal's d and 0.7 for a metal's p."}, "notes": ["Our DFT code projects the states on free atoms' orbitals, made orthogonal by Löwdin's method, and our own script averages over energy, so counts and shares are approximate.", "A shell's centre is the mean energy of the middle 80% of its filled states, over all its element's atoms, and its marks are the means around their 10% and 90% points. Its count includes its share of the bonds, so a formally empty shell has one too.", "Energies are from the Fermi level, and states are counted down to −12 eV. A shell may have gaps between its marks, so its centre is a mean and needn't be a level. Weight in a distant band can pull a mark far out, and the centre too.", "Densities of states are of both spins, and are converged to about 5%, except beside narrow peaks and in dips. Those at the Fermi level are averaged over about 0.1 eV, so beside a steep edge they take in its tail.", "The empty d shell of Ca is projected on for the shares, and not for the counts.", "The d shell of Ca is wide enough to take in part of the neighbours' states, so its weight at the Fermi level can be too high.", "These states are calculated without spin–orbit coupling, which would split Au 5d."], "caution": "Some of these results are doubtful; see the notes after them.", "values": {"filled_shells": {"Ag 4d": {"electrons_per_atom": 9.9, "centre_eV": -4.96, "lower_mark_eV": -6.3, "upper_mark_eV": -3.0}, "Au 5d": {"electrons_per_atom": 9.8, "centre_eV": -4.54, "lower_mark_eV": -6.1, "upper_mark_eV": -2.9}}, "states_at_the_fermi_level_per_eV_per_atom": 0.46, "mean_states_per_eV_per_atom_in_ranges_from_the_fermi_level": {"−1.5 to 0 eV": 0.25, "−0.3 to 0 eV": 0.34, "0 to 0.3 eV": 0.37, "0 to 1.5 eV": 0.38}, "shares_at_the_fermi_level_percent": {"Au 5d": 19, "Ca 3d": 17, "Ag 4d": 2, "the rest": 62}, "states_at_the_fermi_level_per_eV_per_atom_of_its_element": {"Ca 3d": 0.35, "Ag 4d": 0.076, "Au 5d": 0.13}}, "structure": {"cell": {"a": 5.781, "c": 6.466}, "sites": [["Ca", "2d", "1/3", "2/3", 0.1405], ["Ag", "1a", 0, 0, 0], ["Au", "6i", 0.1739, 0.8261, 0.6763]], "relaxed_in": "r²SCAN", "starting_structure": "a calculated one from the Alexandria database"}, "ground_state": {"method": "r²SCAN", "program": "our DFT code", "energy_above_hull_meV_per_atom": 58, "magnetic_order": "none"}, "notes_on_the_results": {"notes": ["Within 1.5 eV of the Fermi level the density of states, per eV and atom and averaged over about 0.1 eV, is highest (0.49) at the upper end of that range. Within 1.5 eV of the Fermi level it is lowest (0.15) at −1.15 eV.", "The rest of the states lies in shells that aren't named, such as most elements' outer s, or in no orbital, as between the atoms. At the Fermi level it is so large that the named shells are a poor description. Most metals' empty p shells aren't projected on, so their neighbours' counts and shares take in part of that weight."]}, "run_times": {"this_property": ["Our DFT code, r²SCAN single point with density of states, 2 runs (9 atoms, 294 k-points, 1,690-point k-mesh for the density of states): 13 to 16 s each on 16 vCPUs (AMD EPYC).", "Of these, the runs added for the analysis of the shells (methods run: r²SCAN) used 4.3 vCPU-minutes.", "Of these, the runs added for the analysis of the Fermi level (methods run: r²SCAN) used 3.5 vCPU-minutes.", "A calculation may also rest on runs that weren't added for it."]}}